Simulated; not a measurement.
{"formula": "Eu2BrClF2", "space_group": "P4mm", "property": "magnetocrystalline anisotropy and orbital moments", "method": {"name": "r²SCAN with spin–orbit coupling, in the projected form, by second variation, and then self-consistently", "program": "dft", "known_error": "On insulators of Gd and Eu in our tests, the results that passed our checks missed the measured anisotropy by up to 0.4 meV for each such atom. r²SCAN has no unique form for spins that can tilt. On 60 random magnets with small cells, in the DFT code but with older PAW data and coarser k-meshes, the spin–orbit part in its multicollinear form, which we trust less, differed from the projected form's by a median of 21%, and had the other sign for 6."}, "notes": ["These values belong to the calculated collinear order, which may well not be the real one, and another order would have others.", "A half-filled f shell has next to no orbital moment, so its own anisotropy is small. In our tests on gadolinium and on compounds of it and of europium, the results that passed our checks missed the measured anisotropy by up to 0.4 meV for each such atom in insulators, in r²SCAN, and by up to 1.8 in metals, in PBEsol. Semilocal functionals put europium's filled f levels too high, so where they come near the Fermi level the miss can be larger. In our tests on its compounds they mostly came so near that no result passed them.", "The anisotropy is for 0 K, and includes the dipolar energy. We haven't tested the orbital moments against measurements.", "An element's sites are numbered as they come in the structure.", "The remaining notes are on the crystal's structure and ground state.", "r²SCAN can make the volume of a compound of divalent Eu 5% too small.", "r²SCAN puts europium's filled 4f states too high, so the real gap may be much wider than r²SCAN's.", "r²SCAN can choose the wrong magnetic order, or give one to a crystal that really has none."], "caution": "Some of these results are doubtful; see the notes after them.", "structure": {"cell": {"a": 4.127, "c": 7.238}, "sites": [["Eu", "1a", 0, 0, 0], ["Eu", "1b", 0.5, 0.5, 0.3911], ["Br", "1a", 0, 0, 0.5595], ["Cl", "1b", 0.5, 0.5, 0.857], ["F", "2c", 0.5, 0, 0.1982]], "relaxed_in": "r²SCAN", "starting_structure": "a calculated one, made by putting other elements into a structure from the Materials Project or the Crystallography Open Database and relaxing it with the learned potential PET-OMat"}, "values": {"anisotropy_constant_MJ_per_m3": 0.61, "anisotropy_energy_meV_per_magnetic_atom": 0.23, "easy_axis": "c", "direction_is_clear_of_the_known_error": false, "spin_magnetisation_T": 1.32, "orbital_moments_μB": {"spins along c": {"Eu1": -0.007, "Eu2": -0.009}, "spins along a": {"Eu1": -0.004, "Eu2": -0.004}}}, "ground_state": {"method": "r²SCAN", "program": "dft", "energy_above_hull_meV_per_atom": 6, "magnetic_order": "ferromagnetic", "kind_of_order_is_decided_in_this_method": false}, "notes_on_the_results": {"notes": ["Spin–orbit coupling is added to the collinear state by second variation, and then self-consistently. In r²SCAN the spin moments within atomic spheres are Eu1 6.78, Eu2 6.77 μB. Without spin–orbit coupling, and on a rough k-mesh, the gap is about 1.2 eV. With the coupling, the narrowest in the self-consistent runs is 0.89 eV.", "The easy axis comes out as c. Spins at right angles to it, along a, cost 0.235 meV per magnetic atom more, so K = 0.61 MJ/m³, to within about 0.01 from the k-points and their smearing. K is less than semilocal functionals can miss by for half-filled f shells, so which direction is easier isn't settled.", "In meV per magnetic atom, the energy along a less that along c is made of +0.255 from spin–orbit coupling in second variation, +0.016 from making it self-consistent and −0.035 from the dipolar fields between the atoms (without a sample's shape). Half the change in each element's spin–orbit energy is Eu +0.252, Br +0.003, Cl +0.001, F +0.001. That splits what two elements cause together equally between them, and would add up to the first part if second order were exact.", "Orbital moments are means over a site's atoms, projected on orthogonalised (Löwdin) atomic orbitals, in second variation, and positive where parallel to the atom's spin.", "The anisotropy field 2|K|/M would be 1.16 T and the hardness 0.66, but no field, magnetic hardness or energy product is given as a value, since K's sign isn't settled.", "The dipolar part is summed over the spin density of the run without spin–orbit coupling. It leaves out each atom's field on itself, taking an atom to be all the points that lie nearest to it.", "In its projected form, r²SCAN sees the spin density only along the direction that is being tested, so a tilt of the spins away from that direction has no exchange field.", "The finest k-mesh has 576 points, with a smearing of 0.05 eV. The directions are compared by their free energies at that smearing. The PAW data and the cutoff, of 627 eV, are the defaults of the DFT code.", "The remaining notes are on the crystal's structure and ground state.", "The magnetic order is undecided, since the lowest states are too close to rank with confidence.", "The gap depends on the order: in r²SCAN and on the same k-points, another state, with opposed spins and no net moment, has a gap that is 0.15 eV wider."]}, "run_times": {"this_property": ["r²SCAN single point (6 atoms, 72 k-points, spin-polarised): 18 s on 8 vCPUs (Intel Xeon).", "NumPy and SciPy, dipolar sum over the spin density: 5 s on 8 vCPUs (Intel Xeon).", "r²SCAN single point with force-theorem magnetic anisotropy, continued from the converged state (6 atoms, 72 k-points, 576-point k-mesh for the non-self-consistent bands, spin-polarised): 95 s on 8 vCPUs (Intel Xeon).", "r²SCAN+SOC single point, 2 runs (6 atoms, 576 k-points, non-collinear): 96 s to 3.2 min each on 8 vCPUs (Intel Xeon).", "Together these used 54 vCPU-minutes."]}}